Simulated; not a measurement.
{"formula": "Rh2ZrAl", "space_group": "Fm-3m", "property": "plasma frequency and Fermi velocity", "method": {"name": "r²SCAN", "program": "The DFT code and BoltzTraP2 26.3.1", "known_error": "In our tests on 28 metals, its plasma frequencies missed the measured ones by 13% in the median and were mostly too high, most of all in the magnets Fe and FeSn, at 1.7 and 2.6 times the measured."}, "notes": ["BoltzTraP2 interpolated the bands from 120 irreducible k-points. The sums over the Fermi surface are at 300 K, without spin–orbit coupling. The plasma frequency is Drude's, unscreened. All electrons are taken to have one mean free path λ, which isn't calculated. Correlations that make electrons heavier are left out."], "caution": "The crystal's structure or ground state is in some doubt; see the notes after the results.", "structure": {"cell": {"a": 6.296}, "sites": [["Rh", "8c", 0.25, 0.25, 0.25], ["Zr", "4a", 0, 0, 0], ["Al", "4b", 0.5, 0.5, 0.5]], "relaxed_in": "r²SCAN", "starting_structure": "a calculated one from the Materials Project"}, "values": {"plasma_frequency_eV": 4.34, "rms_fermi_velocity_1e5_m_per_s": 3.56, "resistivity_times_mean_free_path_1e-16_ohm_m2": 10.7}, "ground_state": {"method": "r²SCAN", "program": "dft", "energy_above_hull_meV_per_atom": 20, "magnetic_order": "none"}, "notes_on_the_results": {"notes": ["On their own k-mesh, these sums have 0.89 states per eV and atom at the Fermi level.", "The remaining notes are on the crystal's structure and ground state.", "The crystal lies 20 meV per atom above another structure of this formula, one from OQMD in space group I4/mmm."]}, "run_times": {"this_property": ["r²SCAN single point with band energies, 3 runs (4 atoms, 9×9×9 k-mesh): from 4 s (bands at 120 k-points) to 7 s (bands at 320 k-points) on 4 vCPUs (AMD EPYC), summing to 16 s.", "BoltzTraP2, band interpolation and Boltzmann transport, 2 runs (4 atoms, 3 bands): 5 s (56 irreducible k-points) and 6 s (120 irreducible k-points) on 4 vCPUs (AMD EPYC).", "Together these used 1.8 vCPU-minutes."]}}